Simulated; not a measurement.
{"formula": "NbN", "space_group": "Fm-3m", "property": "relaxed structure and formation energy", "method": {"name": "r²SCAN", "program": "dft", "known_error": "On compounds other than oxides and halides in our tests, it missed measured formation enthalpies by 0.06 eV per atom and volumes by 1.6% on average."}, "notes": ["A learned potential took the relaxation's first steps, and DFT finished it. No distortion of lower symmetry was looked for, except any that an order of spins or orbitals brings, so the crystal may be unstable against one.", "The hull is built from a list of measured and predicted phases of these elements, in the same method. Most of those were relaxed by a learned potential and then loosely by DFT, which in a few left the potential's cell as it was.", "In our tests the cohesive energies of 22 transition metals missed by 0.4 eV per atom on average, and a compound carries its elements' errors in proportion.", "The states at the Fermi level are averaged over about 0.1 eV.", "The formation energy is relative to bcc Nb and N₂ molecules.", "A real form can lie above another if it is made at high pressure or temperature. DFT can also misrank two forms, as r²SCAN puts rutile above anatase, and hcp Co above bcc."], "caution": "Some of these results are doubtful; see the notes after them.", "values": {"formation_energy_eV_per_atom": -1.107, "energy_above_hull_meV_per_atom": 231, "cohesive_energy_eV_per_atom": 6.72, "band_gap_eV": 0.0, "states_at_fermi_level_per_eV_per_atom": 0.43, "unenhanced_sommerfeld_coefficient_mJ_per_K2_per_mol_of_atoms": 1.01, "density_g_per_cm3": 8.27, "volume_Å3_per_atom": 10.73, "magnetic_order": "none", "dimensions_of_bonding": 3, "is_polar": false, "nearest_neighbours_Å": {"Nb–N": 2.21}, "neighbours": {"Nb": "6 N at 2.21 Å and 12 Nb at 3.12 Å [NbN₆ octahedron]", "N": "6 Nb at 2.21 Å"}, "lowest_mixture_of_other_formulas": [{"formula": "Nb5N6", "space_group": "P6_3/mcm", "share_of_atoms": 0.786, "formation_energy_eV_per_atom": -1.285, "structure_is_from": "the Materials Project"}, {"formula": "Nb2N", "space_group": "P-31m", "share_of_atoms": 0.214, "formation_energy_eV_per_atom": -1.052, "structure_is_from": "the Materials Project"}], "energy_above_that_mixture_meV_per_atom": 128}, "measured": ["Measured at an unlisted temperature: a = 4.382 Å (Yen et al., Journal of Applied Physics 38, 2268, 1967; COD 1539407). The relaxed volume is 2.0% larger.", "The measured bulk modulus is 319 GPa, on a polycrystal (Tan et al., Physica Status Solidi (b), 2017).", "The measured electron–phonon coupling is 1.46, by tunnelling spectroscopy, on a sputtered film (from a paper on the web site osti.gov).", "Another published value of the electron–phonon coupling is 0.906, from a critical temperature of 14.94 K, by McMillan's formula (assessed by Chen et al., arXiv:cond-mat/0401163, 2004).", "The measured superconducting critical temperature is 17.3 K (quoted by Babu and Guo, arXiv:2305.17999, 2023).", "Measured on NbN (phase not stated): Sommerfeld coefficient 1.3 mJ/(K²·mol of atoms) (low-temperature specific heat).", "Measured: band gap 0 eV (δ, cubic, a metal, no gap).", "Measured: cohesive energy 7.49 eV per atom (NaCl type).", "Measured: density 8.4 g/cm³ (NaCl type).", "Measured: density 8.43 g/cm³ (B1 (NaCl)).", "Measured: density 8.47 g/cm³ (fcc).", "Measured on NbN (phase not stated): formation enthalpy -237.42 kJ/mol (298 K).", "Measured on NbN (phase not stated): formation enthalpy -56.2 kcal/mol (298 K).", "Measured on NbN (hexagonal): formation enthalpy -56.8 kcal/mol.", "Measured: volume 10.52 Å³/atom (diffraction).", "Measured: volume 10.57 Å³/atom (diffraction).", "Measured: volume 10.50 Å³/atom (diffraction)."], "structure": {"cell": {"a": 4.411}, "sites": [["Nb", "4a", 0, 0, 0], ["N", "4b", 0.5, 0.5, 0.5]], "relaxed_in": "r²SCAN", "before_relaxation": {"source": "a measured one from the Crystallography Open Database", "space_group": "Fm-3m", "cell": {"a": 4.382}, "sites": [["Nb", "4a", 0, 0, 0], ["N", "4b", 0.5, 0.5, 0.5]]}}, "notes_on_the_results": {"notes": ["The crystal lies 231 meV per atom above another structure of this formula, one built by analogy with a form of TaN, in space group P-62m. That structure has a formation energy of −1.338 eV per atom and 11.5 Å³ per atom, and is listed with 6 atoms in its primitive cell. On its own mesh of k-points, that structure's gap is zero in r²SCAN.", "Another structure of this formula, one from the Materials Project in space group P-6m2, lies 225 meV per atom below the crystal.", "No lower state came from starting with parallel spins."]}, "run_times": {"relaxation_and_ground_state": ["r²SCAN single point, 4 runs (2 atoms): from 2 s (14×14×14 k-mesh, light settings) to 5 s (432 k-points, spin-polarised) on 4 vCPUs, summing to 14 s.", "r²SCAN relaxation, 3 runs (2 atoms, 4 steps): from 8 s (21×21×21 k-mesh) to 12 s (16×16×16 k-mesh, spin-polarised) on 4 vCPUs (AMD EPYC), summing to 30 s.", "r²SCAN single point with band energies (2 atoms, 2,000 k-points, bands at 298 k-points): 2 s on 4 vCPUs (AMD EPYC).", "Together these used 3.1 vCPU-minutes."]}}